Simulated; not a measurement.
{"formula": "BaHf(AsO4)2", "space_group": "C2/m", "property": "relaxed structure and formation energy", "method": {"name": "r²SCAN", "program": "dft", "known_error": "On oxides and halides in our tests, it missed measured formation enthalpies by 0.07 eV per atom and volumes by 1% on average. Its competing phases and elements may have used one too. Put on one zero, their energies agreed within 0.13 meV per atom in nine of ten, but about one magnetic run in fifty ended in another state."}, "notes": ["The values with spin–orbit coupling rest on a further run, with no atom moved. All the others leave it out.", "The hull is built from a list of measured and predicted phases of these elements, in the same method. Most of those were relaxed by a learned potential and then loosely by DFT, which in a few left the potential's cell as it was.", "In our tests the cohesive energies of 22 transition metals missed by 0.4 eV per atom on average, and a compound carries its elements' errors in proportion.", "A label such as O1 counts that element's sites, in the structure's order.", "The formation energy is relative to bcc Ba, hcp Hf, black As (not its usual form) and O₂ molecules.", "Our list of phases has no other structure of this formula, so none was compared.", "The gap in r²SCAN is typically 20 to 30% too narrow, by our tests."], "caution": "Some of these results are doubtful; see the notes after them.", "values": {"formation_energy_eV_per_atom": -2.415, "energy_above_hull_meV_per_atom": 0, "cohesive_energy_eV_per_atom": 5.49, "band_gap_eV": 4.89, "gap_is_direct": false, "least_direct_gap_eV": 4.94, "density_g_per_cm3": 5.17, "volume_Å3_per_atom": 15.89, "magnetic_order": "none", "formation_energy_with_spin_orbit_eV_per_atom": -2.413, "band_gap_with_spin_orbit_eV": 4.9, "least_direct_gap_with_spin_orbit_eV": 4.94, "dimensions_of_bonding": 3, "is_polar": false, "nearest_neighbours_Å": {"As–O": 1.66, "Hf–O": 2.03, "Ba–O": 2.79}, "neighbours": {"Ba": "10 O (2 at 2.79, 4 at 2.83 and 4 at 3.30 Å)", "Hf": "6 O (2 at 2.03 and 4 at 2.09 Å) [HfO₆ octahedron, angles 84 to 96°]", "As": "4 O (1 at 1.66, 1 at 1.68 and 2 at 1.70 Å) [AsO₄ tetrahedron, angles 107 to 117°]", "O1": "1 As at 1.68 Å and 1 Hf at 2.03 Å (As–O–Hf 143°)", "O2": "1 As at 1.66 Å and 3 Ba (1 at 2.79 and 2 at 3.30 Å)", "O3": "1 As at 1.70 Å, 1 Hf at 2.09 Å (As–O–Hf 134°) and 1 Ba at 2.83 Å"}, "shortest_distances_of_other_pairs_Å": {"Ba–Hf": 3.99}, "lowest_mixture_of_other_formulas": [{"formula": "Hf2O(AsO4)2", "space_group": "C2/m", "share_of_atoms": 0.542, "formation_energy_eV_per_atom": -2.492, "structure_is_by_analogy": true}, {"formula": "Ba2As2O7", "space_group": "P-1", "share_of_atoms": 0.458, "formation_energy_eV_per_atom": -2.28, "structure_is_from": "the Materials Project"}], "energy_above_that_mixture_meV_per_atom": -20}, "structure": {"cell": {"a": 8.609, "b": 5.567, "c": 7.973, "beta": 93.61}, "sites": [["Ba", "2a", 0, 0, 0], ["Hf", "2c", 0, 0, 0.5], ["As", "4i", 0.3688, 0, 0.7162], ["O", "4i", 0.2328, 0, 0.5562], ["O", "4i", 0.3074, 0, 0.9091], ["O", "8j", 0.0194, 0.252, 0.3083]], "relaxed_in": "r²SCAN", "before_relaxation": {"source": "a calculated one, made by putting other elements into a structure from the Materials Project or the Crystallography Open Database and relaxing it with the learned potential PET-OMat", "space_group": "C2/m", "cell": {"a": 8.846, "b": 5.631, "c": 8.043, "beta": 92.73}, "sites": [["Ba", "2a", 0, 0, 0], ["Hf", "2c", 0, 0, 0.5], ["As", "4i", 0.3631, 0, 0.7164], ["O", "4i", 0.2255, 0, 0.5602], ["O", "4i", 0.3047, 0, 0.913], ["O", "8j", 0.0258, 0.2505, 0.3107]]}}, "notes_on_the_results": {"notes": ["A learned potential took the relaxation's first steps, and DFT finished it. Its relaxation looked for no distortion of lower symmetry, except any that an order of spins or orbitals brings. A separate calculation of its harmonic phonons, in the same method, gave an imaginary mode. That may mean that the crystal would distort at 0 K. These values are for the structure as given.", "Through its 10 O, Ba shares edges with 6 Ba, 2 Hf and 4 As, and corners with 2 As. Through its 6 O, Hf shares edges with 2 Ba, and corners with 6 As. Through its 4 O, As shares edges with 2 Ba, and corners with 1 Ba and 3 Hf.", "The relaxed crystal is itself among the listed phases, one from OQMD.", "No moments survive from a start with parallel spins.", "The band gap is indirect, from the zone-boundary point k = (1, 0, 0) to Γ. The least direct gap lies at the zone-boundary point k = (1, 0, 0). Here k is in the reciprocal axes of the conventional cell."]}, "run_times": {"relaxation_and_ground_state": ["The learned potential PET-MAD, first guess at the structure, which DFT may not use (12 atoms): 13 s on 4 vCPUs (Intel Xeon).", "r²SCAN single point, 3 runs (12 atoms): from 8 s (36 k-points) to 19 s (243 k-points) on 4 vCPUs (AMD EPYC), summing to 39 s.", "r²SCAN relaxation (12 atoms, 48 k-points, 6 steps): 15 s on 4 vCPUs (AMD EPYC).", "r²SCAN single point with band energies (12 atoms, 48 k-points, bands at 104 k-points): 10 s on 16 vCPUs (AMD EPYC).", "r²SCAN single point with band energies (12 atoms, 48 k-points, bands at 36 k-points): 13 s on 4 vCPUs (AMD EPYC).", "r²SCAN+SOC single point with band energies (12 atoms, 36 k-points, bands at 11 k-points): 10 s on 16 vCPUs (AMD EPYC).", "Together these used 11 vCPU-minutes."]}}